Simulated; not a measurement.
{"formula": "Rb2ScNpS4", "space_group": "P2/m", "property": "band gap", "method": {"name": "HSE06, without phonons or spin–orbit coupling", "program": "dft", "known_error": "We have no test on such magnets, and in our tests on four magnetic dioxides of actinides HSE06 missed the measured gap by 0.3 eV on average."}, "notes": ["Whether the gap is direct is judged in the zone of the magnetic cell, which is twice as large as the crystal's primitive cell and folds its bands.", "HSE06 with spin–orbit coupling isn't set up here for magnets.", "Spin–orbit coupling, which is left out, splits a partly filled f shell, and may change this gap markedly.", "The remaining notes are on the crystal's structure and ground state.", "A partly filled 5f shell has several states in r²SCAN, and a calculation can end in one that is up to 0.1 eV per atom above the lowest, with another gap and another ranking of the magnetic orders.", "The ground state's moments on neptunium are the spins alone, without the orbital moments that spin–orbit coupling brings. The real moments on neptunium, and their order, may be quite different, or they may vanish.", "r²SCAN puts the filled 5f levels of neptunium too high and the empty ones too low, so the real gap may be much wider than r²SCAN's.", "r²SCAN+rVV10 can choose the wrong magnetic order, or give one to a crystal that really has none."], "structure": {"cell": {"a": 6.935, "b": 4.001, "c": 7.918, "beta": 106.84}, "sites": [["Rb", "1a", 0, 0, 0], ["Rb", "1e", 0.5, 0.5, 0], ["Sc", "1f", 0, 0.5, 0.5], ["Np", "1g", 0.5, 0, 0.5], ["S", "2m", 0.2139, 0, 0.687], ["S", "2n", 0.2515, 0.5, 0.307]], "relaxed_in": "r²SCAN+rVV10", "starting_structure": "a calculated one from the Alexandria database"}, "values": {"band_gap_eV": 1.26, "gap_type": "direct", "least_direct_gap_eV": 1.26, "band_gap_with_spin_orbit_eV": null}, "ground_state": {"method": "r²SCAN+rVV10", "program": "dft", "energy_above_hull_meV_per_atom": 21, "band_gap_eV": 0.36, "band_gap_with_spin_orbit_eV": null, "magnetic_order": "antiferromagnetic"}, "notes_on_the_results": {"notes": ["HSE06 was started in more than one way, since it can stay in whichever state of an open shell it begins with.", "The run that is given began from a filling of the orbitals that a search in PBEsol+U had found, with a U on the d or f orbitals in its semilocal first stage alone.", "It ends 10 meV per atom below the state that HSE06 reaches from r²SCAN+rVV10's moments alone, on the same structure."]}, "run_times": {"this_property": ["HSE06 single point with band energies, 2 runs (16 atoms, 18 k-points, bands at 9 k-points, spin-polarised): 14 to 16 min each on 16 vCPUs (Intel Xeon).", "PBEsol+U single point, 2 runs (16 atoms, 8 k-points, spin-polarised): 60 s to 1.9 min each on 4 vCPUs (Intel Xeon).", "PBEsol+U single point (16 atoms, 8 k-points, spin-polarised): 6 s on 16 vCPUs (Intel Xeon).", "PBEsol+U search for the lowest filling of the orbitals (16 atoms, 8 k-points, spin-polarised, light settings): 29 s on 4 vCPUs (Intel Xeon).", "Together these used 8.3 vCPU-hours."]}}